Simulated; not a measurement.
{"formula": "TlInSe2", "space_group": "I4/mcm", "property": "the gap and the moments in HISS, a hybrid with two range separations", "method": {"name": "a middle-range hybrid, starting from the crystal as relaxed in r²SCAN+rVV10", "program": "dft", "run_in": "HISS", "in_general": "HISS has exact exchange only at middle range (Lucero et al., 2012). Spin–orbit coupling and zero-point motion are left out. Allowing for those, in our tests it usually beat HSE06 in main-group semiconductors above 1.5 eV (tetrahedral ones mostly within 0.3), copper and silver halides, and wide-gap ionic crystals, though there it stays too narrow. Narrower gaps were too wide, and transition-metal oxides' by up to 3 eV. The DFT code gives the levels and the moments, and our own scripts find the band edges among them.", "caveats": ["Spin–orbit coupling, which is left out, may narrow this gap. In our tests on 202 insulators with thallium, pooled over methods from PBE and r²SCAN to hybrids and G₀W₀, it took 0.15 eV off the gap in the median, and up to 1.0.", "The authors of HISS fitted its three parameters partly to the band gaps of a small set of solids, and this crystal may have been among them."]}, "notes": ["The DFT code calculated the crystal as relaxed in r²SCAN+rVV10, with no atom moved, in HISS, which has exact exchange only at middle range, on PBE: at most 36%, where two electrons are 0.8 Å apart, and none where they meet or are far apart."], "structure": {"cell": {"a": 8.06, "c": 6.859}, "sites": [["Tl", "4a", 0, 0, 0.25], ["In", "4b", 0, 0.5, 0.25], ["Se", "8h", 0.1736, 0.6736, 0]], "relaxed_in": "r²SCAN+rVV10", "starting_structure": "a measured one from the Crystallography Open Database"}, "values": {"band_gap_by_HISS_in_eV": 1.25, "excess_of_the_least_direct_gap_over_the_band_gap_by_HISS_in_eV": 0}, "notes_on_the_results": {"notes": ["Band gap (HISS): 1.25 eV, direct, at the zone-boundary point k = (1, 0, 0). Spin–orbit coupling, which is left out, may narrow this gap. In our tests on 202 insulators with thallium, pooled over methods from PBE and r²SCAN to hybrids and G₀W₀, it took 0.15 eV off the gap in the median, and up to 1.0. r²SCAN+rVV10's own gap is 0.92 eV, and direct. Here k is in the reciprocal axes of the conventional cell."]}, "run_times": {"this_calculation": ["HISS single point with band energies (8 atoms, 4×4×4 k-mesh, bands at 2 k-points): 58 s on 16 vCPUs (Intel Xeon)."]}}